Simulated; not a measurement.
{"formula": "Ni2RuAl3", "space_group": "P4/mmm", "property": "optical response and colour of a metal", "method": {"name": "r²SCAN", "program": "dft", "known_error": "In our tests on 21 metals, its reflectance near 633 nm missed the measured one by 4 percentage points in the median, but by 19 to 28 in copper, TiN and AuAl₂, and in an earlier test by 38 in VN."}, "notes": ["The spectrum is that of independent particles, without local fields or spin–orbit coupling. The free electrons' damping isn't calculated, but taken as 0.1 eV. The transitions between bands are smeared by 0.1 eV, and their lifetimes, which would smooth peaks and dips, are left out.", "A reflectance is a flat surface's at normal incidence, and the colour is that of its mirror reflection in daylight. They and ε are means over polarisations. The film is free-standing and has that mean ε, and the sunlight is AM1.5G. The sphere is far smaller than the wavelength, and a value for a range is a mean over photon energy.", "The lowest plasmon is taken as the first energy at which ε₁ rises through zero with an ε₂ under 2, or under 5 if that zero is sharp. The strongest peak of energy loss can lie far higher. Over 8 eV ε₁ often grazes zero, so the plasmon can be many eV wide, and another zero could have counted. Its energy hasn't been tested against measurement."], "values": {"unscreened_plasma_energy_of_free_electrons_eV": 5.25, "least_unscreened_plasma_energy_over_polarisations_eV": 3.74, "polarisation_of_plasmon_and_onset": "across c", "lowest_plasmon_eV": 20.61, "interband_onset_eV": null, "reflectance_percent": {"450 nm": 46, "550 nm": 49, "633 nm": 51, "650 nm": 52}, "permittivity_at_633_nm": {"ε1": -1.7, "ε2": 13}, "interband_ε2": {"0.5 eV": 46, "0.75 eV": 31, "1 eV": 26, "1.25 eV": 20, "1.5 eV": 17, "2 eV": 13, "3 eV": 7.3, "5 eV": 8.1}, "plasmonic_quality_−ε1/ε2_at_633_nm": 0.13, "colour_CIELAB": {"L*": 76, "a*": 1, "b*": 4, "C*": 4}, "sunlight_absorbed_by_an_opaque_piece_percent": 42, "daylight_through_a_10_nm_film_percent": 34, "width_of_hyperbolic_range_eV": 0.0, "absorption_of_a_small_sphere_in_water_um2_per_um3": {"400 to 700 nm": 23, "700 to 1350 nm": 6.7}, "mean_interband_ε2_from_800_to_2500_nm": 27}, "structure": {"cell": {"a": 2.969, "c": 8.393}, "sites": [["Ni", "2g", 0, 0, 0.3412], ["Ru", "1a", 0, 0, 0], ["Al", "1d", 0.5, 0.5, 0.5], ["Al", "2h", 0.5, 0.5, 0.1685]], "relaxed_in": "r²SCAN", "starting_structure": "a calculated one from the Alexandria database"}, "ground_state": {"method": "r²SCAN", "program": "dft", "energy_above_hull_meV_per_atom": 33, "magnetic_order": "none"}, "notes_on_the_results": {"notes": ["The free electrons' plasma energy is 5.25 eV (5.9 across c and 3.7 along c). The plasmon is given for light polarised across c, where the crystal conducts best. That polarisation's ε₁ first rises through zero at 3.23 eV, but with an ε₂ of 6.3 that is too damped to count as a plasmon. The lowest zero that is sharp, or has little loss, is the plasmon at 20.61 eV.", "Up to 8 eV, the mean ε₂ of the transitions between bands has a local peak of 11 at 4.5 eV. For light polarised across c, the ε₂ of the transitions between bands is already over 1 at 0.3 eV, the lowest energy that is looked at, so no onset is given. A clear window, in which it stays under 1 just above the plasmon, is looked for only where the plasmon lies under 5 eV.", "At 633 nm, by axis, ε is −4.0 + 12i across c and 3.0 + 14i along c. Depending on the polarisation, it reflects 53% across c and 45% along c, a contrast of 8 points.", "Between 0.5 and 5 eV, a small sphere of it in water absorbs with its most prominent peak at 3.08 eV, where its cross-section for each volume is 39 μm² per μm³ and ε is −1.5 + 6.9i for the polarisation that absorbs most. The sphere's plasmon needs ε₁ near −3.5 and a small ε₂.", "From 2.23 eV to 3.22 eV, ε₁ is negative for one polarisation and positive for another, and that is the widest of several such stretches. But to count as hyperbolic it has to be larger in size than ε₂ in both, and no such range is 0.05 eV wide. Within that stretch it comes nearest at 3.04 eV, where ε is −1.8 + 7.2i across c and 1.6 + 6.3i along c."]}, "run_times": {"this_property": ["r²SCAN single point with independent-particle optics (6 atoms, 864 k-points, 432-point k-mesh for the optics, 72 bands, k·p interpolation between the k-points): 57 s on 4 vCPUs (AMD EPYC)."]}}